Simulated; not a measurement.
{"formula": "Sc2NiAu", "space_group": "Fm-3m", "property": "Bader charges", "method": {"name": "r²SCAN, with Bader's analysis of the density", "program": "our DFT code", "known_error": "In our tests on over 100 crystals, our DFT code's and VASP's mean charges of an element differed by 0.01 e in the median, and by about 0.3 e at most, in perchlorates, where our DFT code's match a calculation with all the electrons."}, "notes": ["A Bader charge is not an oxidation state: in a salt it's usually smaller, and in an alloy it also counts how the atoms share the space.", "Our own script averages the atoms' charges, and gives any maximum of the density on a bond between two like atoms of a non-metal or metalloid to those atoms.", "Electrons between the atoms, as in an electride, count as an atom's unless the density has a maximum there.", "The values leave out spin–orbit coupling."], "structure": {"cell": {"a": 6.556}, "sites": [["Sc", "8c", 0.25, 0.25, 0.25], ["Ni", "4a", 0, 0, 0], ["Au", "4b", 0.5, 0.5, 0.5]], "relaxed_in": "r²SCAN", "starting_structure": "a calculated one from the Alexandria database"}, "values": {"mean_charges_e": {"Sc": 1.59, "Ni": -1.23, "Au": -1.95}, "mean_basin_volumes_Å3": {"Sc": 10.9, "Ni": 20.7, "Au": 27.9}}, "ground_state": {"method": "r²SCAN", "program": "our DFT code", "energy_above_hull_meV_per_atom": 45, "magnetic_order": "none"}, "run_times": {"this_property": ["Our DFT code, r²SCAN single point with Bader charges (4 atoms, 14×14×14 k-mesh): 12 s on 4 vCPUs (Intel Xeon)."]}}